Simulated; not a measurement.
{"subject": "A step of wet etching: the Ga–O bond of Ga(OH)₂(H₂O)–OSi(OH)₃, attacked in water by OH⁻, with 3 further water molecules", "context": "The cluster is a free molecule that stands for one site of a silicate of Ga, with no lattice to hold it. A metal starts with at most four neighbours here, fewer than it has in many solids, and so may react far more easily than its film. Its levels include its uptake of water, which is taken to be fast, so they aren't like for like with a nonmetal's. It can take up only the case's own few waters, which it shares with any second metal, so it may still have too few. The etchant is met in TMAH, KOH and ammonia baths. Clusters and etchants are crossed systematically, so this needn't be a workable etch, and one step's rate isn't a film's etch rate.", "cluster_smiles": "O[Si](O)(O)[O:2][Ga:1]([OH])([OH])<-[OH2]", "etchant_smiles": "[OH-:3]", "numbered_atoms": "1 is the centre, 2 leaves it, and 3 or an atom like it attacks. Protons on N, O, S and halogens are free to move, so the names are of the starting forms.", "total_charge": -1, "method": {"search": "A learned potential (OrbMol-v2), with a correction for the solvent that we fitted to DFT, searched at random for the complexes, intermediates and saddles, with protons passing directly or by way of the other molecules. It kept only paths on which the named etchant breaks the named bond, though a water may bind the centre too, and which leave the cluster's other bonds whole. So an attack by another of the molecules, on another bond or on a capping group may be faster. It also left out structures with a further bridge to a metal, which can be much lower. Most of that search ran on a quicker network that we taught to copy the potential, which then refined the lowest. A second search tried more of the waters on each metal, and other ways of sharing them and their protons, at the minima and saddles of the likelier paths, and a third did so again at those that then seemed to decide the barrier. DFT converged those that seemed clearly lower, and ωB97M-V chose among them. B3LYP-D4 binds each of a metal's ligands about 10 kJ/mol more weakly than ωB97M-V. That, and its liking for H₃O⁺, were then allowed for in choosing those forms, the paths and the side wells. All structures are closed shells, so no path by way of radicals, or of the solid's own electrons and holes, was searched.", "structures_and_vibrations": "B3LYP-D4 in PySCF, in a C-PCM continuum of water with SMD's radii (but at least 2 Å for metals), then converged the lowest candidates, followed each saddle downhill to both its ends by relaxations in short steps, and gave the vibrations, by differences of its forces. Its basis is def2-SVP on H to F, and def2-TZVP on heavier atoms without the main groups' f functions, with diffuse functions on N, chalcogens and halogens. Every structure, vibration and energy here is from DFT or beyond. ", "energies": "Final energies are single points by PySCF, in the def2-TZVPD basis with density fitting, in SMD's continuum of water at 25 °C, with SMD18's radii for Br and I and at least 2 Å for each metal. Elements past Kr have def2's scalar-relativistic core potentials, and there is no other relativity, no spin–orbit coupling and no counterpoise correction. The second continuum is C-PCM, with 1.2 times the van der Waals radii (1.32 Å for H, and at least 2.4 Å for metals) and no surface tensions. The values in a vacuum are on the same structures. There most ions with two or more negative charges don't bind their last electrons, which only the basis holds in. CCSD(T) is a composite estimate of its basis limit in a vacuum, with ωB97M-V's solvation energy added: Hartree–Fock in quadruple zeta, MP2's correlation extrapolated from triple and quadruple zeta (both by PySCF), and Psi4's DLPNO-CCSD(T) less its local MP2 in triple zeta, with its normal cut-offs, but for a tight one on pairs and looser ones on triples. The bases are jun-cc-pV(n+d)Z for H, B to F and Al to Cl, cc-pwCVnZ for the d block, and aug-cc-pwCVnZ less its highest diffuse shell for the heavier p block, with core potentials from Cu on. The d block's outer cores and the heavier p block's d shells are correlated, and other cores are frozen. On 14 small reactions of ours, the local approximation was 0.014 eV (0.6% of their mean size) from canonical CCSD(T) on average, and at most 0.04 eV (3%), and bound every complex a little too weakly.", "charges_and_bond_orders": "Charges, Wiberg's bond orders (both in intrinsic atomic orbitals) and frontier levels are ωB97M-V's in SMD. Atoms are numbered by their lines in that point's own structure, and angles are in degrees.", "free_energies": "A free energy adds to each method's energy the zero-point and thermal terms of a rigid rotor and harmonic oscillator, with Grimme's free-rotor entropy for soft modes, at 1 mol/L. Each state is the lowest arrangement that was found for it, with no symmetry number or entropy of conformers, so values are for one bond. Changes of conformer and of hydrogen bonds, the moves of protons away from an intermediate's centre or within the reactants' and products' complexes, and a metal's uptake of water are all taken to be fast.", "barriers_and_rates": "The barrier is the largest rise in free energy along the path, from the separate reactants, their complex, or any intermediate that is reached before that rise's top. B3LYP-D4, with estimated thermal terms, judges which minima off the path are so reached. But where such a minimum seemed deep enough to raise the barrier, and its way in lay within about 30 kJ/mol of that top, ωB97M-V at 25 °C settles it for all methods. Every method's barrier is along the path that is lowest by ωB97M-V, which needn't be its own lowest. Rates are Eyring's, with no tunnelling or recrossing. The continuum is that of pure water at 25 °C at every temperature, which is a rough stand-in for a hot or concentrated bath, and its own entropy is counted in the energy. Bringing molecules together costs a gas's entropy here, so a barrier from the separate reactants probably grows too fast with temperature, by roughly 15 kJ/mol in 100 K, and these rates give no reliable activation energy."}, "known_errors": "These calculations missed their check against measurements, in every method. On 31 measured rates of molecules in water, ωB97M-V's barriers are 13 kJ/mol (17%) off on average, which is over a hundredfold in rate. It orders 49 of 53 clearly different pairs of molecules' rates rightly, but its differences are about as far off as the measured ones are large. Against 19 etch rates of Si, Ge and their compounds, each taken as one site's barrier, it's 27 kJ/mol (30%) off, and orders only 16 of 21 clear pairs rightly, so it doesn't predict selectivities. Its 22 activation energies are 30 kJ/mol (51%) too low on average. No molecule tested an oxidation, fluoride's attack on Si, or any bond of Si or Ge but Si–O, and nothing tested HfO₂, ZrO₂, a low-k film or any III–V compound but AlN. For metals, ωB97M-V's barriers are 15 kJ/mol (29%) too low on average for eight exchanges on dissolved Al and Ga. Against nine etch rates of metals' oxides they are 44 (54%) too low, and order only 8 of 14 clear pairs rightly. Water's own path also runs in such a bath, so a barrier above water's doesn't mean that this etchant slows the step. In our own tests, three new searches in place of the one, with an earlier and less thorough way of following them up, moved 102 barriers by 4 kJ/mol (6%) on average, 13 of them by over 10, and by at most 26. Converging and vibrating the structures again in a triple-zeta basis on every atom moved 21 smaller cases' barriers by 1.2 kJ/mol (1.4%) on average, and by at most 4. The forces leave out the grid's response. Adding it, on a finer grid, moved 34 structures' free energies by 0.3 kJ/mol on average (0.4% of a typical barrier), and by at most 3.", "separate_reactants": {"about": "The zero of every level is the cluster alone at 1 mol/L, and the etchant together with its waters at 1 mol/L, each in the continuum. Its metal has taken up no more water there, so the other levels include any that it then binds.", "cluster": {"centre": "Ga6", "centre's_charge": 1.41, "centre's_neighbours": [{"atoms": "Ga6–O5", "group": "O(Si), which leaves", "length_ang": 1.839, "bond_order": 0.61, "charge": -1.03, "hydrogen_bonds_accepted": 0}, {"atoms": "Ga6–O7", "group": "OH", "length_ang": 1.827, "bond_order": 0.72, "charge": -0.93, "hydrogen_bonds_accepted": 0, "angle_from_the_leaving_atom": 117}, {"atoms": "Ga6–O8", "group": "OH", "length_ang": 1.824, "bond_order": 0.72, "charge": -0.93, "hydrogen_bonds_accepted": 0, "angle_from_the_leaving_atom": 110}, {"atoms": "Ga6–O9", "group": "OH₂", "length_ang": 2.008, "bond_order": 0.38, "charge": -0.69, "hydrogen_bonds_accepted": 0, "angle_from_the_leaving_atom": 99}], "highest_filled_eV": -11.0, "lowest_empty_eV": 0.36}, "etchant_with_its_waters": {"molecules": "OH⁻ + 3 H₂O", "highest_filled_eV": -9.85}}, "mechanism": "hydrolysis, in which the metal's uptake of water isn't counted as a step of its own", "lowest_path_found": [{"point": "the reactants' complex", "molecules": "GaSiH₆O₇⁻ + 4 H₂O", "free_energy_at_25_C_kJ_per_mol": {"ωB97M-V": -71.7, "PBE0-D3(BJ)": -71.3, "r²SCAN-D4": -77.8, "LC-ωPBE-D3(BJ)": -64.2, "ωB97M-V in C-PCM": -87.4}, "energy_without_thermal_terms_by_ωB97M-V_kJ_per_mol": -161.6, "centre": "Ga6", "centre's_charge": 1.34, "centre's_neighbours": [{"atoms": "Ga6–O5", "group": "O(Si), which leaves", "length_ang": 1.847, "bond_order": 0.61, "charge": -1.03, "hydrogen_bonds_accepted": 0}, {"atoms": "Ga6–O7", "group": "OH", "length_ang": 1.862, "bond_order": 0.64, "charge": -0.9, "hydrogen_bonds_accepted": 1, "angle_from_the_leaving_atom": 111}, {"atoms": "Ga6–O8", "group": "OH", "length_ang": 1.875, "bond_order": 0.59, "charge": -0.86, "hydrogen_bonds_accepted": 2, "angle_from_the_leaving_atom": 109}, {"atoms": "Ga6–O9", "group": "OH", "length_ang": 1.861, "bond_order": 0.64, "charge": -0.9, "hydrogen_bonds_accepted": 1, "angle_from_the_leaving_atom": 102}]}, {"point": "saddle 1", "what": "Between the two ends of its descents, Ga6–O5 breaks, H19 moves from O12 to O5 and H24 moves from O10 to O12.", "unstable_mode_per_cm": "1227i", "that_mode_mostly_changes": ["O10–H24", "O12–H24", "O12–H19", "O5–H19"], "free_energy_at_25_C_kJ_per_mol": {"ωB97M-V": -4.6, "PBE0-D3(BJ)": -10.2, "r²SCAN-D4": -28.6, "LC-ωPBE-D3(BJ)": -0.6, "ωB97M-V in C-PCM": -23.7}, "energy_without_thermal_terms_by_ωB97M-V_kJ_per_mol": -73.1, "centre": "Ga6", "centre's_charge": 1.3, "centre's_neighbours": [{"atoms": "Ga6–O5", "group": "OH(Si), which leaves", "length_ang": 2.133, "bond_order": 0.33, "charge": -0.94, "hydrogen_bonds_accepted": 0}, {"atoms": "Ga6–O7", "group": "OH", "length_ang": 1.886, "bond_order": 0.59, "charge": -0.89, "hydrogen_bonds_accepted": 1, "angle_from_the_leaving_atom": 86}, {"atoms": "Ga6–O8", "group": "OH", "length_ang": 1.952, "bond_order": 0.53, "charge": -0.92, "hydrogen_bonds_accepted": 1, "angle_from_the_leaving_atom": 177}, {"atoms": "Ga6–O9", "group": "OH", "length_ang": 1.888, "bond_order": 0.6, "charge": -0.89, "hydrogen_bonds_accepted": 1, "angle_from_the_leaving_atom": 86}, {"atoms": "Ga6–O10", "group": "OH", "length_ang": 1.941, "bond_order": 0.5, "charge": -0.81, "hydrogen_bonds_accepted": 1, "angle_from_the_leaving_atom": 84}], "other_changing_bonds": [{"atoms": "O5–H19", "length_ang": 1.201, "bond_order": 0.42}, {"atoms": "O10–H24", "length_ang": 1.229, "bond_order": 0.4}, {"atoms": "O12–H19", "length_ang": 1.215, "bond_order": 0.42}, {"atoms": "O12–H24", "length_ang": 1.193, "bond_order": 0.44}]}, {"point": "the products' complex", "molecules": "SiH₄O₄ + GaH₄O₄⁻ + 3 H₂O", "free_energy_at_25_C_kJ_per_mol": {"ωB97M-V": -55.7, "PBE0-D3(BJ)": -57.9, "r²SCAN-D4": -63.5, "LC-ωPBE-D3(BJ)": -50.2, "ωB97M-V in C-PCM": -68.0}, "energy_without_thermal_terms_by_ωB97M-V_kJ_per_mol": -139.0, "centre": "Ga6", "centre's_charge": 1.36, "centre's_neighbours": [{"atoms": "Ga6–O5", "group": "OH(Si), which leaves", "length_ang": 4.308, "bond_order": 0, "charge": -0.94, "hydrogen_bonds_accepted": 1}, {"atoms": "Ga6–O7", "group": "OH", "length_ang": 1.85, "bond_order": 0.69, "charge": -0.94, "hydrogen_bonds_accepted": 0}, {"atoms": "Ga6–O8", "group": "OH", "length_ang": 1.871, "bond_order": 0.61, "charge": -0.89, "hydrogen_bonds_accepted": 1}, {"atoms": "Ga6–O9", "group": "OH", "length_ang": 1.875, "bond_order": 0.59, "charge": -0.85, "hydrogen_bonds_accepted": 2}, {"atoms": "Ga6–O10", "group": "OH", "length_ang": 1.871, "bond_order": 0.59, "charge": -0.87, "hydrogen_bonds_accepted": 2}]}], "barrier": {"at_25_C_kJ_per_mol": {"ωB97M-V": 67.1, "PBE0-D3(BJ)": 61.1, "r²SCAN-D4": 49.2, "LC-ωPBE-D3(BJ)": 63.5, "ωB97M-V in C-PCM": 63.7}, "range_over_the_methods_kJ_per_mol": 17.9, "that_range_as_percent_of_ωB97M-V's_barrier": 27, "by_ωB97M-V_it_runs": "from the reactants' complex to saddle 1", "its_parts_by_ωB97M-V_kJ_per_mol": {"energy_in_a_vacuum": 94.3, "the_continuum": -5.9, "zero_point_energy": -22.7, "thermal_enthalpy": -2.2, "minus_T_times_entropy": 3.6}, "the_same_rise_by_the_structures'_B3LYP-D4_kJ_per_mol": 65.3}, "rates": [{"celsius": 25, "barrier_by_ωB97M-V_kJ_per_mol": 67.1, "log10_of_the_rate_per_second_with_1_mol_per_L_of_etchant": {"ωB97M-V": 1.0, "PBE0-D3(BJ)": 2.1, "r²SCAN-D4": 4.2, "LC-ωPBE-D3(BJ)": 1.7, "ωB97M-V in C-PCM": 1.6}}, {"celsius": 80, "barrier_by_ωB97M-V_kJ_per_mol": 68.0, "log10_of_the_rate_per_second_with_1_mol_per_L_of_etchant": {"ωB97M-V": 2.8, "PBE0-D3(BJ)": 3.7, "r²SCAN-D4": 5.5, "LC-ωPBE-D3(BJ)": 3.3, "ωB97M-V in C-PCM": 3.3}}], "net_reaction": {"about": "That bond's reaction with the neutral reagent, between separate molecules in the continuum with no explicit water, each at 1 mol/L but for water, which is pure. Against eight measured equilibria, ωB97M-V's net reactions are 28 kJ/mol (109%) too favourable for the four in which HF replaces a borate's OH, and 6 (47%) off on average for the rest.", "smiles": "O + O[Si](O)(O)[O][Ga]([OH])([OH])<-[OH2] >> O[Si](O)(O)O + [OH][Ga]([OH])([OH])<-[OH2]", "free_energy_at_25_C_kJ_per_mol": {"ωB97M-V": 10.3, "PBE0-D3(BJ)": 12.4, "r²SCAN-D4": 11.9, "LC-ωPBE-D3(BJ)": 12.1, "CCSD(T)": 10.4, "ωB97M-V in C-PCM": 16.5}, "energy_without_thermal_terms_by_ωB97M-V_kJ_per_mol": 36.3}, "starts_in_the_search": 9223, "series": ["M(OH)₂(H₂O)–OSi(OH)₃, in which what changes is the element M", "Ga(OH)₂(H₂O)–OSi(OH)₃ with each etchant"], "structures_ang": {"the separate cluster": ["O 2.175 2.097 0.348", "Si 1.292 0.785 0.771", "O 1.664 0.654 2.360", "O 1.770 -0.565 -0.073", "O -0.274 0.920 0.463", "Ga -1.566 0.011 -0.479", "O -2.852 -0.854 0.489", "O -2.176 1.030 -1.864", "O -0.407 -1.412 -1.295", "H 2.099 2.431 -0.558", "H 1.258 -0.062 2.871", "H 2.695 -0.855 -0.067", "H -2.488 -1.242 1.300", "H -3.017 0.698 -2.213", "H 0.519 -1.312 -0.933", "H -0.692 -2.325 -1.120"], "the reactants' complex": ["O -0.983 2.682 1.938", "Si -0.079 1.388 1.458", "O 1.075 1.998 0.454", "O 0.649 0.799 2.807", "O -0.978 0.284 0.714", "Ga -0.768 -1.246 -0.300", "O -0.432 -2.716 0.791", "O 0.749 -1.055 -1.386", "O -2.335 -1.273 -1.304", "O 1.681 -1.669 2.266", "O -2.290 1.201 -2.470", "O 2.878 -0.315 0.116", "O 0.482 1.548 -2.150", "H -1.686 2.519 2.585", "H 0.858 1.944 -0.517", "H 1.024 -0.116 2.714", "H -1.195 -2.930 1.350", "H 0.845 -1.771 -2.030", "H 2.221 -1.290 1.534", "H -2.356 -1.999 -1.944", "H 0.932 -2.121 1.802", "H -2.363 0.293 -2.072", "H -2.827 1.767 -1.896", "H 2.553 0.581 0.327", "H 2.176 -0.653 -0.499", "H -0.495 1.563 -2.277", "H 0.666 0.585 -2.012"], "saddle 1": ["O -3.369 -1.844 -0.768", "Si -2.464 -0.470 -0.675", "O -2.222 0.188 -2.157", "O -3.406 0.487 0.260", "O -0.996 -0.746 -0.030", "Ga 0.897 0.156 -0.419", "O 0.394 1.476 0.832", "O 2.669 0.934 -0.681", "O 0.380 0.150 -2.235", "O 1.592 -1.502 0.313", "O -1.965 2.644 0.964", "O -0.263 -2.415 1.520", "O 4.107 -0.409 1.091", "H -3.043 -2.553 -1.341", "H -1.238 0.249 -2.360", "H -2.962 1.331 0.545", "H 1.111 2.122 0.910", "H 3.022 0.706 -1.554", "H -0.790 -1.590 0.800", "H 0.944 0.739 -2.756", "H 2.457 -1.344 0.744", "H -1.047 2.237 0.894", "H -1.996 3.324 0.275", "H 0.765 -2.047 1.041", "H -0.306 -2.086 2.431", "H 4.077 0.072 1.931", "H 3.651 0.192 0.427"], "the products' complex": ["O -2.192 0.889 0.026", "Si -2.301 -0.561 -0.720", "O -3.879 -0.920 -0.992", "O -1.642 -0.543 -2.209", "O -1.633 -1.729 0.219", "Ga 1.596 0.965 -0.716", "O 3.064 2.073 -0.918", "O 0.811 0.409 -2.320", "O 0.263 1.931 0.181", "O 1.969 -0.565 0.295", "O -0.190 1.649 2.831", "O 0.049 -1.046 2.146", "O 0.830 -2.825 -0.824", "H -1.286 1.306 0.088", "H -4.417 -1.203 -0.239", "H -0.701 -0.193 -2.280", "H 3.706 1.701 -1.541", "H 1.369 -0.235 -2.782", "H -1.073 -1.446 1.002", "H 0.226 2.852 -0.120", "H 2.869 -0.561 0.654", "H 0.584 1.929 3.342", "H 0.042 1.835 1.883", "H 0.807 -0.896 1.522", "H -0.117 -0.150 2.516", "H -0.090 -2.604 -0.579", "H 1.337 -2.061 -0.463"]}, "run_times": ["search by a learned potential (OrbMol-v2) plus a model of solvation (27 atoms): 832 s on 32 vCPUs (Intel Xeon).", "convergence of saddles, with the descents to their ends, by B3LYP-D4 in C-PCM water, in PySCF (27 atoms): 806 s on 16 vCPUs (AMD EPYC).", "relaxation of the lowest candidates by B3LYP-D4 in C-PCM water, in PySCF, 2 runs (27 atoms): 323 to 384 s each on 16 vCPUs (AMD EPYC).", "search by a learned potential (OrbMol-v2) plus a model of solvation, 5 runs (11 to 27 atoms): 147 to 961 s each on 16 vCPUs (AMD EPYC, Intel Xeon).", "vibrations by B3LYP-D4 in C-PCM water, in PySCF, 3 runs (27 atoms): 776 to 1,149 s each on 32 vCPUs (Intel Xeon).", "def2-TZVPD single points in PySCF, in four functionals in SMD water, and in ωB97M-V also in C-PCM and a vacuum, 3 runs (27 atoms): 592 to 767 s each on 8 vCPUs (AMD EPYC, Intel Xeon).", "relaxation of the lowest candidates by B3LYP-D4 in C-PCM water, in PySCF (16 atoms): 218 s on 8 vCPUs (AMD EPYC).", "vibrations by B3LYP-D4 in C-PCM water, in PySCF (16 atoms): 233 s on 16 vCPUs (AMD EPYC).", "relaxation of the lowest candidates by B3LYP-D4 in C-PCM water, in PySCF, 4 runs (3 to 11 atoms): 17 to 134 s each on 4 vCPUs (AMD EPYC).", "vibrations by B3LYP-D4 in C-PCM water, in PySCF, 4 runs (3 to 11 atoms): 7 to 166 s each on 4 vCPUs (AMD EPYC).", "search by a learned potential (OrbMol-v2) plus a model of solvation, 3 runs (3 to 10 atoms): 10 to 220 s each on 4 vCPUs (AMD EPYC).", "def2-TZVPD single points in PySCF, in four functionals in SMD water, and in ωB97M-V also in C-PCM and a vacuum, 5 runs (3 to 16 atoms): 18 to 348 s each on 4 vCPUs (AMD EPYC, Intel Xeon)."]}